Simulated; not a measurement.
{"formula": "Mg(ClO4)2·2H2O", "space_group": "C2/m", "property": "relaxed structure and formation energy", "method": {"name": "r²SCAN+rVV10", "program": "dft", "known_error": "On molecular and organic crystals with hydrogen in our tests, none with a Hubbard U, it put 14 formation energies 0.1 eV per atom below their measured enthalpies, and made volumes 5% too small, on average. Its competing phases and elements may have used one too. Put on one zero, their energies agreed within 0.13 meV per atom in nine of ten, but about one magnetic run in fifty ended in another state."}, "notes": ["The hull is built from a list of measured and predicted phases of these elements, in the same method. Most of those were relaxed by a learned potential and then loosely by DFT, which in a few left the potential's cell as it was.", "The formation energy leaves out zero-point energy, which matters with so much hydrogen.", "A label such as O1 counts that element's sites, in the structure's order.", "The formation energy is relative to hcp Mg, H₂ molecules, Cl₂ molecules and O₂ molecules.", "Our list of phases has no other structure of this formula, so none was compared.", "The gap in r²SCAN+rVV10 is typically 20 to 30% too narrow, by our tests."], "values": {"formation_energy_eV_per_atom": -0.785, "energy_above_hull_meV_per_atom": 47, "cohesive_energy_eV_per_atom": 3.27, "band_gap_eV": 6.45, "gap_is_direct": false, "least_direct_gap_eV": 6.49, "density_g_per_cm3": 2.37, "volume_Å3_per_atom": 10.67, "magnetic_order": "none", "dimensions_of_bonding": 1, "is_polar": false, "nearest_neighbours_Å": {"H–O": 0.97, "Cl–O": 1.43, "Mg–O": 2.01}, "neighbours": {"Mg": "6 O (2 at 2.01 and 4 at 2.08 Å) [MgO₆ octahedron, angles 86 to 94°]", "H": "1 O at 0.97 Å, facing 1 O at 2.36 Å (O–H···O 162°)", "Cl": "4 O (1 at 1.43, 1 at 1.44 and 2 at 1.46 Å)", "O1": "2 H at 0.97 Å (107° apart) and 1 Mg at 2.01 Å", "O2 and O3": "1 Cl at 1.43 to 1.44 Å", "O4": "1 Cl at 1.46 Å and 1 Mg at 2.08 Å"}, "lowest_mixture_of_other_formulas": [{"formula": "MgCl2·2H2O", "space_group": "C2/m", "share_of_atoms": 0.529, "formation_energy_eV_per_atom": -1.512, "structure_is_from": "the Materials Project"}, {"formula": "O2", "space_group": "C2/m", "share_of_atoms": 0.471, "formation_energy_eV_per_atom": -0.068, "structure_is_from": "the Materials Project"}], "energy_above_that_mixture_meV_per_atom": 47}, "measured": ["Measured at 423 K: a = 14.388 Å, b = 5.219 Å, c = 5.438 Å and β = 108.20° (Robertson and Bish, Acta Crystallographica B, 2010; COD 2104833). That crystal was hot, and may have another form when cold. The relaxed one has no thermal expansion. The relaxed volume is 6.5% smaller. In the measured cell, the relaxed fractional coordinates put every atom but H within 0.25 Å of its measured place, and every H within 0.60 Å. A measured place of H is often rough, above all where it was found with X-rays, which hardly see H and put it too near the atom that it is bonded to. One Cl atom's 4 nearest O in the measured crystal lie at a mean of 1.55 Å, and in the relaxed one the same atoms lie at a mean of 1.45 Å. Either the calculation or the measurement may be at fault, since published coordinates are often much less sure than the cell.", "Measured: formation enthalpy -1218.7 kJ/mol for Mg(ClO4)2(H2O)2.", "Measured: formation enthalpy -291.3 kcal/mol for Mg(ClO4)2(H2O)2, or -0.7431 eV/atom (298 K).", "Measured: formation enthalpy -291.3 kcal/mol for Mg(ClO4)2(H2O)2 (298 K)."], "structure": {"cell": {"a": 13.952, "b": 5.232, "c": 5.235, "beta": 108.27}, "sites": [["Mg", "2a", 0, 0, 0], ["H", "8j", 0.1539, 0.1484, 0.8249], ["Cl", "4i", 0.3754, 0, 0.6743], ["O", "4i", 0.1207, 0, 0.8675], ["O", "4i", 0.3244, 0, 0.8736], ["O", "4i", 0.3062, 0, 0.4061], ["O", "8j", 0.0598, 0.2756, 0.2922]], "relaxed_in": "r²SCAN+rVV10", "before_relaxation": {"source": "a calculated one from the Materials Project", "space_group": "C2/m", "cell": {"a": 14.668, "b": 5.298, "c": 5.531, "beta": 108.29}, "sites": [["Mg", "2a", 0, 0, 0], ["H", "8j", 0.1627, 0.1484, 0.9217], ["Cl", "4i", 0.379, 0, 0.6709], ["O", "4i", 0.1214, 0, 0.8923], ["O", "4i", 0.3194, 0, 0.8391], ["O", "4i", 0.3215, 0, 0.4074], ["O", "8j", 0.0586, 0.2766, 0.2781]]}}, "notes_on_the_results": {"notes": ["DFT reaches this structure both by itself and after a learned potential has taken the relaxation's first steps. No distortion of lower symmetry was looked for, except any that an order of spins or orbitals brings, so the crystal may be unstable against one.", "Through its 6 O, Mg shares corners with 4 Cl. Through its 4 O, Cl shares corners with 2 Mg.", "The strongest bonds, judged by their lengths, form chains, and the shortest contact between those is H–O at 2.36 Å. Between atoms other than H it is O–O at 2.83 Å.", "No moments survive from a start with parallel spins.", "The band gap is indirect, from a point near k = (0.36, 0, 0.42) to Γ. The least direct gap lies at Γ. Here k is in the reciprocal axes of the conventional cell."]}, "run_times": {"relaxation_and_ground_state": ["r²SCAN+rVV10 single point (17 atoms, 60 k-points, spin-polarised): 8 s on 16 vCPUs (AMD EPYC).", "r²SCAN+rVV10 single point (17 atoms, 48 k-points, spin-polarised): 14 s on 4 vCPUs (AMD EPYC).", "r²SCAN+rVV10 relaxation, 4 runs (17 atoms): from 9 s (32 k-points, 7 steps) to 18 s (60 k-points, 16 steps) on 16 vCPUs (AMD EPYC), summing to 48 s.", "r²SCAN+rVV10 single point with band energies (17 atoms, 60 k-points, bands at 115 k-points): 9 s on 16 vCPUs (AMD EPYC).", "r²SCAN+rVV10 single point with band energies (17 atoms, 60 k-points, bands at 21 k-points): 9 s on 4 vCPUs (AMD EPYC).", "Together these used 19 vCPU-minutes."]}}